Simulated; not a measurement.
{"formula": "CdSnF6", "space_group": "R-3", "property": "band gap under pressure", "method": {"name": "r²SCAN, from cells of slightly less and more volume with the shape and atoms relaxed, at 0 K", "program": "dft", "known_error": "In our tests of r²SCAN on nine mostly stiff crystals without moments, the gap's dE/d ln V was on average 1.0 eV from the measured one and its dE/dP 7 meV per GPa, though a soft crystal's error per GPa can be many times that."}, "notes": ["The slopes leave out spin–orbit coupling, which can change them.", "The remaining notes are on the crystal's structure and ground state.", "The gap of a halide in r²SCAN is typically 25 to 35% too narrow, by our tests."], "caution": "Some of these results are doubtful; see the notes after them.", "values": {"gap_slope_with_pressure_meV_per_GPa": 9.0, "gap_slope_with_log_volume_eV": -0.13, "least_direct_gap_slope_with_log_volume_eV": -0.11, "hydrostatic_bulk_modulus_GPa": 14.4}, "structure": {"cell": {"a": 5.287, "c": 14.849}, "sites": [["Cd", "3a", 0, 0, 0], ["Sn", "3b", 0, 0, 0.5], ["F", "18f", 0.0158, 0.3109, 0.5775]], "relaxed_in": "r²SCAN", "starting_structure": "a calculated one from the Materials Project"}, "ground_state": {"method": "r²SCAN", "program": "dft", "energy_above_hull_meV_per_atom": 0, "band_gap_eV": 4.89, "band_gap_with_spin_orbit_eV": 4.88, "magnetic_order": "none"}, "notes_on_the_results": {"notes": ["With 2% less and more volume (steps of 0.02 in ln V), and the shape and atoms relaxed, the pressure changes by +0.33 and −0.25 GPa, which is a bulk modulus of 14.4 GPa. Each 1% of volume changes a by 0.57% and c by −0.15%.", "The r²SCAN gap changes by +1 meV when squeezed and by −4 meV when stretched, so dE/d ln V is −0.13 eV and dE/dP is 9.0 meV per GPa. The two sides differ, so that slope is rough.", "The gap stays direct, so the least direct gap has nearly the same slope.", "A slope of under 1 eV in the volume is within the method's error, so even its sign is unsure."]}, "run_times": {"this_property": ["r²SCAN relaxation in a fixed cell, 7 runs (8 atoms, 7×7×7 k-mesh): from 5 s (2 steps) to 12 s (4 steps) on 16 vCPUs (AMD EPYC), summing to 52 s.", "r²SCAN single point with band energies, 3 runs (8 atoms, 98 k-points, bands at 50 k-points): 7 to 9 s each on 4 vCPUs (AMD EPYC), summing to 24 s.", "Together these used 15 vCPU-minutes."]}}